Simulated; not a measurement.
{"film": "organosilicate glass (SiCOH) with two methyl groups to three Si", "gas": "H₂S", "bond": "Si–O", "reaction": "Si–O + H₂S → Si–SH + H–O", "method": "Plane-wave PAW DFT in VASP 6.6.1, at Γ, in fixed periodic cells with one molecule and no spin. The learned potential PET-MAD, with D3(BJ), proposed paths from each bond's roomiest sides, chose the bonds that DFT repeats, and chose the optimiser's steps. r²SCAN+rVV10 converged every minimum and saddle on its own forces at 400 eV, and relaxed down both sides of each saddle. Vibrations, and the energies that an outcome or a doubt quotes, are also at those settings. The other energies are single points at those structures, at 600 eV and with harder PAW datasets for most non-metals, in r²SCAN+rVV10, r²SCAN, rev-vdW-DF2 and PBE0-D3(BJ), of which the last three may prefer other structures. The top and the products were also tried as a triplet and with opposed spins, in r²SCAN+rVV10.", "cells": "The film is modelled by 5 periodic cells, with no surface, which were chosen from 12 for a low energy and a wide gap. Each was built from chosen groups, with no dangling bond, by Wooten, Winer and Weaire's bond switching on our own rough springs, at a chosen 1.45 g/cm³, so its chemistry is assumed, and a deposited film has more defects. The learned potential PET-MAD-S 1.6 then relaxed each, with or without a brief anneal, and kept whichever of 50 or more local disturbances lowered it, and r²SCAN+rVV10 relaxed it to zero stress. This record uses 3 of them, with their atoms relaxed again in VASP.", "atoms_in_a_cell": {"Si": 27, "C": 18, "O": 45, "H": 54}, "check_against_measurements": "These reactions missed our check against the literature, which is thin, and covers only H₂O and H₂ at Si–O, Ge–O, Si–Si and Si–N. With zero-point energies, r²SCAN+rVV10's lowest energies of reaction were 0.5 to 1.6 eV under four measured enthalpies, in silica, a sodium silicate and amorphous silicon, with one sign right. That mean error of 1.1 eV, or 530% of their size, misses both our first mark of 35% and the looser 0.3 eV that replaced it. Looking afterwards, we found each measured value between our lowest and typical ones, so these quickly made cells' most strained bonds are probably weaker than those that such measurements see. Only two of three measured orders were right, as H₂ came out harder to free from silicon than from its nitride. Two barriers met their mark of 25% on average, which says little: H₂'s release from silicon was 36% too high, and SiO₂'s typical barrier for H₂O matched a value that a model only extrapolates from the growth of cracks.", "known_errors": "In 14 such reactions of small molecules, all four functionals put the top too low against CCSD(T), by 0.16 to 0.23 eV on average (12 to 18%). So their agreement doesn't bound the error, and a rate may be 10³ to 10⁴ times too high at 25 °C, though tunnelling would raise the true one. Their energies of reaction were 0.03 to 0.05 eV off (4 to 8%). At 26 bonds in films, none of them a sulphide or selenide, our second DFT code agreed in r²SCAN+rVV10 to about 0.01 eV (1 to 2%). So did a 2×2×2 mesh, but for In₂O₃ and silicon's Si–Si, where it was 0.05 to 0.08 eV higher (3 to 13%). The search can miss the molecule's lowest pose near a bond, which leaves a barrier too low. The rest is by the learned potential. In a cell twice as wide, tops moved by 0.05 eV on average (3%) and products by 0.08 eV (13%), mostly down. The choice of random bonds leaves a typical value unsure by about 0.2 eV (11% of a top, and 27% of an energy of reaction), and a lowest value depends on these cells' few most strained bonds. In eight cases of silicon's compounds with no metal, a search with twice the effort moved no lowest or median top or energy of reaction by over 0.07 eV (7% of their mean size).", "definitions": "The molecule H–Y splits across one of the film's bonds M–X, to give M–Y and X–H. Here M is Si, X is O, and Y is the molecule's S. Energies over the free gas include the strain of making room in a cell of fixed volume, which a surface would spare, and which can outweigh the bonds' own energies in a dense film or for a large molecule. The molecule reacts alone, inside the film. A second molecule, a surface, a charge or a radical can lower the barrier greatly. Other reactions, as where H goes to an atom that isn't bonded to M, weren't searched, and may be easier or end lower. These products too may lie lower once they have moved further apart. The top is the path's highest saddle, and the barrier counts from the lowest minimum found before it, which is usually the intact molecule near the bond or bound to M. Its way through the film to that minimum isn't included, and may be the slower step. The potential also proposed other forms of the molecule and of the products near the path's two ends, and the ways between those and the path weren't followed. The energy of reaction is that of the products' lowest form found. Where the film relaxed lower once the gas was taken away, energies count from that. Rates are for one bond, by harmonic transition-state theory, with no tunnelling or back reaction. Only the molecule, M, X and X's own H vibrate, none more softly than 60 cm⁻¹. A prefactor goes with the barrier as given, and so holds the zero-point term. The rate at 1 bar is the rate once there times the chance that a molecule is there, in equilibrium with an ideal gas, and free energies have each gas at 1 bar. The film needn't last at these temperatures.", "search": "The cells have 270 such bonds. The potential searched 24 at random, and 24 more whose tops or products were their cell's lowest in a quicker look at the rest. At the random ones it found a saddle at 23 and no path at 1. Those counts aren't DFT's.", "summary_eV": {"the lowest top over the free gas": {"r²SCAN+rVV10": 1.38, "r²SCAN": 1.66, "rev-vdW-DF2": 1.32, "PBE0-D3(BJ)": 1.37}, "the barrier at the bond with the lowest top": {"r²SCAN+rVV10": 1.79, "r²SCAN": 1.8, "rev-vdW-DF2": 1.66, "PBE0-D3(BJ)": 1.78}, "the lowest energy of reaction": {"r²SCAN+rVV10": 0.15, "r²SCAN": 0.44, "rev-vdW-DF2": 0.15, "PBE0-D3(BJ)": 0.12}, "a typical top over the free gas": {"r²SCAN+rVV10": 1.89, "r²SCAN": 2.2, "rev-vdW-DF2": 1.84, "PBE0-D3(BJ)": 1.89, "note": "It's over 3 bonds."}, "a typical barrier": {"r²SCAN+rVV10": 2.14, "r²SCAN": 2.18, "rev-vdW-DF2": 2.04, "PBE0-D3(BJ)": 2.16, "note": "It's over 3 bonds."}, "a typical energy of reaction": {"r²SCAN+rVV10": 0.76, "r²SCAN": 1.08, "rev-vdW-DF2": 0.79, "PBE0-D3(BJ)": 0.72, "note": "It's over 3 bonds."}}, "methods_agree_on": {"the sign of the lowest energy of reaction": true, "the sign of a typical energy of reaction": true, "the order of the bonds' tops": true, "the order of their energies of reaction": true}, "bonds": [{"cell": 1, "atoms_M_and_X": [2, 87], "chosen_for": "being typical", "outcome": "The path has one saddle. With the rest of the film held, the reacting atoms have no unstable vibration at the top, so their softest stands in for it, and any rate is rougher.", "over_the_free_gas_and_the_bare_film_eV": {"before the top": {"r²SCAN+rVV10": -0.35, "r²SCAN": -0.08, "rev-vdW-DF2": -0.29, "PBE0-D3(BJ)": -0.36}, "top": {"r²SCAN+rVV10": 1.86, "r²SCAN": 2.17, "rev-vdW-DF2": 1.79, "PBE0-D3(BJ)": 1.85}, "products": {"r²SCAN+rVV10": 0.9, "r²SCAN": 1.21, "rev-vdW-DF2": 0.92, "PBE0-D3(BJ)": 0.86}}, "barrier_eV": {"r²SCAN+rVV10": 2.21, "r²SCAN": 2.25, "rev-vdW-DF2": 2.08, "PBE0-D3(BJ)": 2.21}, "r²SCAN+rVV10": {"zero-point_energies_to_add_eV": {"before the top": 0.07, "top": 0.12, "products": 0.13}, "bare_film": {"M's_neighbours_Å": "O 1.62, O 1.63, O 1.63, C 1.83", "X's_neighbours_Å": "Si 1.62, Si 1.62", "angles_at_X_from_M_degrees": [150], "distances_Å": {"M–X": 1.62}, "Bader_charges": {"M": 3.16, "X": -1.64}, "gap_at_Γ_eV": {"r²SCAN+rVV10": 6.13, "PBE0-D3(BJ)": 7.91}}, "before the top": {"distances_Å": {"M–X": 1.62, "M–Y": 5.52, "Y–H": 1.34, "X–H": 3.52}, "Bader_charges": {"M": 3.15, "X": -1.64, "Y": 0.03, "H": -0.04}, "Y's_neighbours_Å": "H 1.34, H 1.34", "gap_at_Γ_eV": {"r²SCAN+rVV10": 5.09, "PBE0-D3(BJ)": 6.75}}, "top": {"distances_Å": {"M–X": 2.19, "M–Y": 2.3, "Y–H": 2.12, "X–H": 0.99}, "Bader_charges": {"M": 2.98, "X": -1.48, "Y": -0.59, "H": 0.64}, "gap_at_Γ_eV": {"r²SCAN+rVV10": 4.81, "PBE0-D3(BJ)": 6.46}}, "products": {"distances_Å": {"M–X": 3.65, "M–Y": 2.14, "Y–H": 2.52, "X–H": 0.97}, "Bader_charges": {"M": 3.01, "X": -1.46, "Y": -0.7, "H": 0.64}, "Y's_neighbours_Å": "H 1.35, Si 2.14", "gap_at_Γ_eV": {"r²SCAN+rVV10": 5.47, "PBE0-D3(BJ)": 7.11}}, "atoms_about_M_at_the_top_Å": "Si(M) 0.00 0.00 0.00; O 0.64 0.18 1.50; O -0.03 -1.67 -0.02; C -1.79 0.49 -0.08; O(X) 0.67 -0.41 -2.04; S(Y) 0.95 1.99 -0.65; H -2.28 -0.02 0.75; H(H) 0.89 0.54 -2.20; H -1.92 1.56 0.05; H -2.28 0.16 -1.00; H 2.07 1.81 0.07; H -0.89 1.24 -2.84; Si 2.01 -1.29 -2.51; H -1.55 2.59 -1.90; O 3.17 -1.00 -1.43; C -1.38 2.21 -2.91; O 1.62 -2.83 -2.69; O 2.44 -0.61 -3.93", "rates": {"25 °C": {"log10_prefactor_per_s": 10.9, "log10_rate_once_there_per_s": -26.4, "log10_rate_at_1_bar_per_s": -28.9, "its_range_over_the_methods": [-34.2, -27.8], "free_energy_of_reaction_eV": 1.51}, "400 °C": {"log10_prefactor_per_s": 11.3, "log10_rate_once_there_per_s": -5.2, "log10_rate_at_1_bar_per_s": -10.3, "its_range_over_the_methods": [-12.6, -9.8], "free_energy_of_reaction_eV": 2.1}, "900 °C": {"log10_prefactor_per_s": 11.4, "log10_rate_once_there_per_s": 1.9, "log10_rate_at_1_bar_per_s": -3.8, "its_range_over_the_methods": [-5.1, -3.5], "free_energy_of_reaction_eV": 2.85}}}}, {"cell": 2, "atoms_M_and_X": [21, 71], "chosen_for": "being typical", "outcome": "The path has one saddle. The barrier counts from another minimum of the molecule's, which lies 0.11 eV under the path's start. With the rest of the film held, the reacting atoms have no unstable vibration at the top, so their softest stands in for it, and any rate is rougher. The products' lowest form is 0.06 eV under the path's own end.", "over_the_free_gas_and_the_bare_film_eV": {"before the top": {"r²SCAN+rVV10": -0.37, "r²SCAN": -0.12, "rev-vdW-DF2": -0.35, "PBE0-D3(BJ)": -0.42}, "top": {"r²SCAN+rVV10": 1.82, "r²SCAN": 2.14, "rev-vdW-DF2": 1.77, "PBE0-D3(BJ)": 1.81}, "products": {"r²SCAN+rVV10": 0.67, "r²SCAN": 1.0, "rev-vdW-DF2": 0.71, "PBE0-D3(BJ)": 0.61}}, "barrier_eV": {"r²SCAN+rVV10": 2.19, "r²SCAN": 2.26, "rev-vdW-DF2": 2.12, "PBE0-D3(BJ)": 2.23}, "r²SCAN+rVV10": {"zero-point_energies_to_add_eV": {"before the top": 0.05, "top": 0.05, "products": 0.13}, "bare_film": {"M's_neighbours_Å": "O 1.61, O 1.62, O 1.62, O 1.63", "X's_neighbours_Å": "Si 1.62, Si 1.64", "angles_at_X_from_M_degrees": [139], "distances_Å": {"M–X": 1.62}, "Bader_charges": {"M": 3.26, "X": -1.65}, "gap_at_Γ_eV": {"r²SCAN+rVV10": 6.23, "PBE0-D3(BJ)": 7.97}}, "before the top": {"distances_Å": {"M–X": 1.62, "M–Y": 5.91, "Y–H": 1.34, "X–H": 5.6}, "Bader_charges": {"M": 3.26, "X": -1.65, "Y": 0.0, "H": 0.01}, "Y's_neighbours_Å": "H 1.34, H 1.34", "gap_at_Γ_eV": {"r²SCAN+rVV10": 5.08, "PBE0-D3(BJ)": 6.71}}, "top": {"distances_Å": {"M–X": 1.83, "M–Y": 2.53, "Y–H": 1.81, "X–H": 1.07}, "Bader_charges": {"M": 3.18, "X": -1.54, "Y": -0.53, "H": 0.57}, "gap_at_Γ_eV": {"r²SCAN+rVV10": 4.82, "PBE0-D3(BJ)": 6.36}}, "products": {"distances_Å": {"M–X": 3.22, "M–Y": 2.11, "Y–H": 3.43, "X–H": 0.97}, "Bader_charges": {"M": 3.13, "X": -1.46, "Y": -0.71, "H": 0.64}, "Y's_neighbours_Å": "H 1.35, Si 2.11", "gap_at_Γ_eV": {"r²SCAN+rVV10": 5.19, "PBE0-D3(BJ)": 6.77}}, "atoms_about_M_at_the_top_Å": "Si(M) 0.00 0.00 0.00; O -1.15 0.79 0.79; O 0.61 0.87 -1.23; O -0.85 -1.10 -0.88; O(X) 0.53 -1.40 1.05; H(H) 1.32 -0.87 1.54; S(Y) 1.92 0.83 1.42; H 1.16 1.12 2.49; Si 0.54 -3.10 0.96; O -0.90 -3.64 0.51; O 1.69 -3.45 -0.13; H 1.73 3.60 1.22; C 0.97 -3.70 2.63; H 4.70 0.29 1.13; H 1.96 -3.34 2.96; H 3.76 -1.46 2.93", "rates": {"25 °C": {"log10_prefactor_per_s": 11.3, "log10_rate_once_there_per_s": -25.7, "log10_rate_at_1_bar_per_s": -27.0, "its_range_over_the_methods": [-32.5, -26.2], "free_energy_of_reaction_eV": 1.26}, "400 °C": {"log10_prefactor_per_s": 11.1, "log10_rate_once_there_per_s": -5.3, "log10_rate_at_1_bar_per_s": -9.5, "its_range_over_the_methods": [-11.9, -9.1], "free_energy_of_reaction_eV": 1.84}, "900 °C": {"log10_prefactor_per_s": 11.0, "log10_rate_once_there_per_s": 1.6, "log10_rate_at_1_bar_per_s": -3.3, "its_range_over_the_methods": [-4.7, -3.1], "free_energy_of_reaction_eV": 2.57}}}}, {"cell": 3, "atoms_M_and_X": [5, 79], "chosen_for": "a low top", "outcome": "The path has one saddle. With the rest of the film held, the reacting atoms have no unstable vibration at the top, so their softest stands in for it, and any rate is rougher.", "over_the_free_gas_and_the_bare_film_eV": {"before the top": {"r²SCAN+rVV10": -0.42, "r²SCAN": -0.14, "rev-vdW-DF2": -0.34, "PBE0-D3(BJ)": -0.42}, "top": {"r²SCAN+rVV10": 1.38, "r²SCAN": 1.66, "rev-vdW-DF2": 1.32, "PBE0-D3(BJ)": 1.37}, "products": {"r²SCAN+rVV10": 0.15, "r²SCAN": 0.44, "rev-vdW-DF2": 0.15, "PBE0-D3(BJ)": 0.12}}, "barrier_eV": {"r²SCAN+rVV10": 1.79, "r²SCAN": 1.8, "rev-vdW-DF2": 1.66, "PBE0-D3(BJ)": 1.78}, "r²SCAN+rVV10": {"zero-point_energies_to_add_eV": {"before the top": 0.05, "top": 0.11, "products": 0.12}, "bare_film": {"M's_neighbours_Å": "O 1.62, O 1.63, O 1.64, C 1.83", "X's_neighbours_Å": "Si 1.63, Si 1.64", "angles_at_X_from_M_degrees": [140], "distances_Å": {"M–X": 1.63}, "Bader_charges": {"M": 3.15, "X": -1.65}, "gap_at_Γ_eV": {"r²SCAN+rVV10": 6.12, "PBE0-D3(BJ)": 7.88}}, "before the top": {"distances_Å": {"M–X": 1.63, "M–Y": 3.86, "Y–H": 1.34, "X–H": 2.98}, "Bader_charges": {"M": 3.15, "X": -1.65, "Y": 0.02, "H": 0.0}, "Y's_neighbours_Å": "H 1.34, H 1.34", "gap_at_Γ_eV": {"r²SCAN+rVV10": 4.86, "PBE0-D3(BJ)": 6.49}}, "top": {"distances_Å": {"M–X": 2.04, "M–Y": 2.32, "Y–H": 2.2, "X–H": 0.98}, "Bader_charges": {"M": 3.0, "X": -1.51, "Y": -0.6, "H": 0.64}, "gap_at_Γ_eV": {"r²SCAN+rVV10": 4.76, "PBE0-D3(BJ)": 6.37}}, "products": {"distances_Å": {"M–X": 3.98, "M–Y": 2.13, "Y–H": 3.12, "X–H": 0.97}, "Bader_charges": {"M": 3.01, "X": -1.46, "Y": -0.71, "H": 0.64}, "Y's_neighbours_Å": "H 1.35, Si 2.13", "gap_at_Γ_eV": {"r²SCAN+rVV10": 5.26, "PBE0-D3(BJ)": 6.9}}, "atoms_about_M_at_the_top_Å": "Si(M) 0.00 0.00 0.00; O -0.28 -0.70 -1.47; O 0.85 1.40 -0.38; C 1.35 -0.89 0.94; O(X) -1.49 1.39 0.10; S(Y) -1.63 -1.10 1.23; H 1.17 -1.97 0.87; H(H) -2.17 0.94 0.64; H 1.33 -0.62 2.00; H 2.35 -0.65 0.56; H -2.49 -1.20 0.20; Si -1.86 2.87 -0.64; O -1.20 2.88 -2.11; H -0.53 -2.23 3.56; C -1.30 4.25 0.42; H -4.25 0.61 1.34; O -3.46 2.87 -0.77; C -4.97 1.42 1.18", "rates": {"25 °C": {"log10_prefactor_per_s": 10.3, "log10_rate_once_there_per_s": -20.0, "log10_rate_at_1_bar_per_s": -20.7, "its_range_over_the_methods": [-25.5, -19.7], "free_energy_of_reaction_eV": 0.73}, "400 °C": {"log10_prefactor_per_s": 10.7, "log10_rate_once_there_per_s": -2.8, "log10_rate_at_1_bar_per_s": -6.6, "its_range_over_the_methods": [-8.7, -6.2], "free_energy_of_reaction_eV": 1.31}, "900 °C": {"log10_prefactor_per_s": 10.8, "log10_rate_once_there_per_s": 3.1, "log10_rate_at_1_bar_per_s": -1.6, "its_range_over_the_methods": [-2.8, -1.4], "free_energy_of_reaction_eV": 2.02}}}}, {"cell": 3, "atoms_M_and_X": [7, 62], "chosen_for": "low products", "outcome": "The path has one saddle. The barrier counts from another minimum of the molecule's, which lies 0.21 eV under the path's start. That minimum was found close by in another search, which may not be among these runs. With the rest of the film held, the reacting atoms have no unstable vibration at the top, so their softest stands in for it, and any rate is rougher.", "over_the_free_gas_and_the_bare_film_eV": {"before the top": {"r²SCAN+rVV10": -0.37, "r²SCAN": -0.13, "rev-vdW-DF2": -0.33, "PBE0-D3(BJ)": -0.4}, "top": {"r²SCAN+rVV10": 1.87, "r²SCAN": 2.14, "rev-vdW-DF2": 1.81, "PBE0-D3(BJ)": 1.86}, "products": {"r²SCAN+rVV10": 0.17, "r²SCAN": 0.48, "rev-vdW-DF2": 0.17, "PBE0-D3(BJ)": 0.09}}, "barrier_eV": {"r²SCAN+rVV10": 2.23, "r²SCAN": 2.28, "rev-vdW-DF2": 2.14, "PBE0-D3(BJ)": 2.25}, "r²SCAN+rVV10": {"zero-point_energies_to_add_eV": {"before the top": 0.04, "top": 0.04, "products": 0.12}, "bare_film": {"M's_neighbours_Å": "O 1.62, O 1.63, O 1.64, C 1.84", "X's_neighbours_Å": "Si 1.63, Si 1.64", "angles_at_X_from_M_degrees": [134], "distances_Å": {"M–X": 1.64}, "Bader_charges": {"M": 3.15, "X": -1.64}, "gap_at_Γ_eV": {"r²SCAN+rVV10": 6.12, "PBE0-D3(BJ)": 7.88}}, "before the top": {"distances_Å": {"M–X": 1.64, "M–Y": 5.24, "Y–H": 1.34, "X–H": 4.86}, "Bader_charges": {"M": 3.15, "X": -1.64, "Y": 0.04, "H": -0.04}, "Y's_neighbours_Å": "H 1.34, H 1.35", "gap_at_Γ_eV": {"r²SCAN+rVV10": 5.22, "PBE0-D3(BJ)": 6.9}}, "top": {"distances_Å": {"M–X": 1.89, "M–Y": 2.67, "Y–H": 1.83, "X–H": 1.06}, "Bader_charges": {"M": 2.98, "X": -1.54, "Y": -0.52, "H": 0.59}, "gap_at_Γ_eV": {"r²SCAN+rVV10": 4.61, "PBE0-D3(BJ)": 6.15}}, "products": {"distances_Å": {"M–X": 4.02, "M–Y": 2.16, "Y–H": 2.52, "X–H": 0.97}, "Bader_charges": {"M": 3.02, "X": -1.47, "Y": -0.7, "H": 0.64}, "Y's_neighbours_Å": "H 1.35, Si 2.16", "gap_at_Γ_eV": {"r²SCAN+rVV10": 5.25, "PBE0-D3(BJ)": 6.86}}, "atoms_about_M_at_the_top_Å": "Si(M) 0.00 0.00 0.00; O -0.55 -0.59 -1.41; O -1.24 0.12 1.08; C 1.03 -1.35 0.78; O(X) -0.26 1.81 -0.47; H(H) 0.76 2.06 -0.50; H 0.35 -2.15 1.12; H 1.72 -1.75 0.04; H 1.61 -1.00 1.64; S(Y) 2.36 1.17 -0.43; H 2.23 1.08 -1.77; Si -1.35 2.72 -1.39; H -3.06 1.01 -1.12; C -2.76 1.69 -1.92; H 3.29 -1.19 -1.80; O -0.49 3.29 -2.63; O -1.81 3.96 -0.45", "rates": {"25 °C": {"log10_prefactor_per_s": 11.2, "log10_rate_once_there_per_s": -26.5, "log10_rate_at_1_bar_per_s": -27.5, "its_range_over_the_methods": [-32.1, -26.4], "free_energy_of_reaction_eV": 0.76}, "400 °C": {"log10_prefactor_per_s": 11.0, "log10_rate_once_there_per_s": -5.7, "log10_rate_at_1_bar_per_s": -9.4, "its_range_over_the_methods": [-11.5, -9.0], "free_energy_of_reaction_eV": 1.34}, "900 °C": {"log10_prefactor_per_s": 10.9, "log10_rate_once_there_per_s": 1.3, "log10_rate_at_1_bar_per_s": -3.1, "its_range_over_the_methods": [-4.3, -2.8], "free_energy_of_reaction_eV": 2.06}}}, "doubts": ["Some of these results are doubtful; see the notes after them."], "notes_on_the_results": {"doubts": ["With the gas taken from the path's start, the film relaxes to a form 0.30 eV over its first, so energies over the bare film may be too high by as much, and the barrier off by as much."]}}, {"cell": 3, "atoms_M_and_X": [17, 85], "chosen_for": "a low top", "outcome": "The path has one saddle.", "over_the_free_gas_and_the_bare_film_eV": {"before the top": {"r²SCAN+rVV10": -0.38, "r²SCAN": -0.08, "rev-vdW-DF2": -0.32, "PBE0-D3(BJ)": -0.37}, "top": {"r²SCAN+rVV10": 1.39, "r²SCAN": 1.7, "rev-vdW-DF2": 1.3, "PBE0-D3(BJ)": 1.42}, "products": {"r²SCAN+rVV10": 0.16, "r²SCAN": 0.44, "rev-vdW-DF2": 0.2, "PBE0-D3(BJ)": 0.1}}, "barrier_eV": {"r²SCAN+rVV10": 1.77, "r²SCAN": 1.78, "rev-vdW-DF2": 1.62, "PBE0-D3(BJ)": 1.79}, "r²SCAN+rVV10": {"zero-point_energies_to_add_eV": {"before the top": 0.06, "top": 0.0, "products": 0.12}, "top's_imaginary_wavenumber_with_the_rest_of_the_film_held_per_cm": 278, "bare_film": {"M's_neighbours_Å": "O 1.61, O 1.63, O 1.63, O 1.63", "X's_neighbours_Å": "Si 1.63, Si 1.65", "angles_at_X_from_M_degrees": [126], "distances_Å": {"M–X": 1.63}, "Bader_charges": {"M": 3.26, "X": -1.64}, "gap_at_Γ_eV": {"r²SCAN+rVV10": 6.12, "PBE0-D3(BJ)": 7.88}}, "before the top": {"distances_Å": {"M–X": 1.63, "M–Y": 3.98, "Y–H": 1.34, "X–H": 2.37}, "Bader_charges": {"M": 3.26, "X": -1.64, "Y": 0.07, "H": -0.02}, "Y's_neighbours_Å": "H 1.34, H 1.34", "gap_at_Γ_eV": {"r²SCAN+rVV10": 4.85, "PBE0-D3(BJ)": 6.45}}, "top": {"distances_Å": {"M–X": 1.84, "M–Y": 2.59, "Y–H": 1.71, "X–H": 1.13}, "Bader_charges": {"M": 3.14, "X": -1.54, "Y": -0.49, "H": 0.53}, "gap_at_Γ_eV": {"r²SCAN+rVV10": 4.91, "PBE0-D3(BJ)": 6.49}}, "products": {"distances_Å": {"M–X": 3.76, "M–Y": 2.13, "Y–H": 2.71, "X–H": 0.97}, "Bader_charges": {"M": 3.13, "X": -1.46, "Y": -0.69, "H": 0.64}, "Y's_neighbours_Å": "H 1.35, Si 2.13", "gap_at_Γ_eV": {"r²SCAN+rVV10": 5.4, "PBE0-D3(BJ)": 7.04}}, "atoms_about_M_at_the_top_Å": "Si(M) 0.00 0.00 0.00; O -0.81 -1.31 -0.51; O 0.52 0.76 -1.34; O 1.31 -0.76 0.68; O(X) 0.18 1.33 1.26; H(H) -0.91 1.63 1.20; S(Y) -2.30 1.13 0.34; H -2.03 1.98 -0.67; Si 1.17 2.22 -1.63; Si 1.39 2.51 1.33; O 1.85 2.74 -0.22; H -2.77 -0.01 -2.15; C 2.75 1.98 2.42; O 0.64 3.82 1.92", "rates": {"25 °C": {"log10_prefactor_per_s": 12.8, "log10_rate_once_there_per_s": -17.1, "log10_rate_at_1_bar_per_s": -18.9, "its_range_over_the_methods": [-24.1, -17.2], "free_energy_of_reaction_eV": 0.74}, "400 °C": {"log10_prefactor_per_s": 12.1, "log10_rate_once_there_per_s": -1.1, "log10_rate_at_1_bar_per_s": -5.6, "its_range_over_the_methods": [-8.0, -4.9], "free_energy_of_reaction_eV": 1.31}, "900 °C": {"log10_prefactor_per_s": 11.9, "log10_rate_once_there_per_s": 4.3, "log10_rate_at_1_bar_per_s": -0.9, "its_range_over_the_methods": [-2.3, -0.5], "free_energy_of_reaction_eV": 2.02}}}}, {"cell": 3, "atoms_M_and_X": [22, 83], "chosen_for": "being typical", "outcome": "The path has one saddle. With the rest of the film held, the reacting atoms have no unstable vibration at the top, so their softest stands in for it, and any rate is rougher. The products' lowest form is 0.24 eV under the path's own end.", "over_the_free_gas_and_the_bare_film_eV": {"before the top": {"r²SCAN+rVV10": -0.03, "r²SCAN": 0.27, "rev-vdW-DF2": 0.06, "PBE0-D3(BJ)": -0.04}, "top": {"r²SCAN+rVV10": 1.99, "r²SCAN": 2.29, "rev-vdW-DF2": 1.98, "PBE0-D3(BJ)": 2.01}, "products": {"r²SCAN+rVV10": 0.71, "r²SCAN": 1.02, "rev-vdW-DF2": 0.76, "PBE0-D3(BJ)": 0.69}}, "barrier_eV": {"r²SCAN+rVV10": 2.02, "r²SCAN": 2.02, "rev-vdW-DF2": 1.91, "PBE0-D3(BJ)": 2.05}, "r²SCAN+rVV10": {"zero-point_energies_to_add_eV": {"before the top": 0.07, "top": 0.07, "products": 0.13}, "bare_film": {"M's_neighbours_Å": "O 1.62, O 1.62, O 1.63, C 1.84", "X's_neighbours_Å": "Si 1.61, Si 1.63", "angles_at_X_from_M_degrees": [148], "distances_Å": {"M–X": 1.63}, "Bader_charges": {"M": 3.17, "X": -1.64}, "gap_at_Γ_eV": {"r²SCAN+rVV10": 6.12, "PBE0-D3(BJ)": 7.88}}, "before the top": {"distances_Å": {"M–X": 1.63, "M–Y": 3.73, "Y–H": 1.34, "X–H": 2.5}, "Bader_charges": {"M": 3.16, "X": -1.64, "Y": 0.09, "H": -0.03}, "Y's_neighbours_Å": "H 1.34, H 1.34", "gap_at_Γ_eV": {"r²SCAN+rVV10": 5.08, "PBE0-D3(BJ)": 6.71}}, "top": {"distances_Å": {"M–X": 1.95, "M–Y": 2.5, "Y–H": 1.84, "X–H": 1.05}, "Bader_charges": {"M": 3.0, "X": -1.53, "Y": -0.51, "H": 0.59}, "gap_at_Γ_eV": {"r²SCAN+rVV10": 4.7, "PBE0-D3(BJ)": 6.26}}, "products": {"distances_Å": {"M–X": 3.26, "M–Y": 2.12, "Y–H": 4.02, "X–H": 0.97}, "Bader_charges": {"M": 3.02, "X": -1.49, "Y": -0.69, "H": 0.67}, "Y's_neighbours_Å": "H 1.34, Si 2.12", "gap_at_Γ_eV": {"r²SCAN+rVV10": 5.0, "PBE0-D3(BJ)": 6.61}}, "atoms_about_M_at_the_top_Å": "Si(M) 0.00 0.00 0.00; O 0.77 0.53 1.32; O 0.95 0.28 -1.33; C -1.46 1.07 -0.41; O(X) 0.75 -1.80 0.00; H(H) -0.13 -2.20 0.41; H -2.07 0.55 -1.14; H -2.08 1.24 0.48; H -1.15 2.03 -0.84; S(Y) -1.68 -1.48 1.11; H -2.44 -1.58 0.01; Si 2.11 -2.60 0.56; O 3.19 -1.52 1.08; H -0.36 -3.51 -1.44; O 1.60 -3.50 1.81; H -2.09 -3.75 -1.14; O 2.64 -3.56 -0.60", "rates": {"25 °C": {"log10_prefactor_per_s": 11.6, "log10_rate_once_there_per_s": -22.6, "log10_rate_at_1_bar_per_s": -30.3, "its_range_over_the_methods": [-35.5, -30.2], "free_energy_of_reaction_eV": 1.31}, "400 °C": {"log10_prefactor_per_s": 11.5, "log10_rate_once_there_per_s": -3.7, "log10_rate_at_1_bar_per_s": -11.0, "its_range_over_the_methods": [-13.3, -10.9], "free_energy_of_reaction_eV": 1.91}, "900 °C": {"log10_prefactor_per_s": 11.4, "log10_rate_once_there_per_s": 2.7, "log10_rate_at_1_bar_per_s": -4.2, "its_range_over_the_methods": [-5.5, -4.2], "free_energy_of_reaction_eV": 2.66}}}}], "run_times": ["r²SCAN+rVV10 relaxation of the film alone, in VASP, 3 runs (144 atoms): 359 to 637 s each on 16 vCPUs (AMD EPYC, Intel Xeon).", "a search for the reaction's paths with the learned potential PET-MAD and D3(BJ), 3 runs (147 atoms): 7,334 to 10,001 s each on 8 vCPUs (AMD EPYC).", "r²SCAN+rVV10 search for the saddle and its two sides, in VASP, with the learned potential PET-MAD choosing the steps, 6 runs (147 atoms): 2,331 to 3,322 s each on 16 vCPUs (AMD EPYC, Intel Xeon).", "r²SCAN+rVV10 relaxation of the products, in VASP, with the learned potential PET-MAD choosing the steps, 6 runs (147 atoms): 287 to 633 s each on 16 vCPUs (AMD EPYC, Intel Xeon).", "single points in r²SCAN+rVV10, then rev-vdW-DF2, then r²SCAN, then PBE0-D3(BJ), in VASP, 22 runs (3 to 147 atoms): 213 to 2,020 s each on 16 vCPUs (AMD EPYC, Intel Xeon).", "r²SCAN+rVV10 vibrations of the reacting atoms, by finite differences, in VASP, 24 runs (144 to 147 atoms): 597 to 2,844 s each on 16 vCPUs (AMD EPYC, Intel Xeon).", "r²SCAN+rVV10 single points with no spin, opposed spins and as a triplet, in VASP, 12 runs (147 atoms): 469 to 1,519 s each on 16 vCPUs (AMD EPYC, Intel Xeon).", "r²SCAN+rVV10 relaxation of the film once the gas is taken out, in VASP, with the learned potential PET-MAD choosing the steps, 6 runs (144 atoms): 486 to 697 s each on 16 vCPUs (AMD EPYC, Intel Xeon).", "r²SCAN+rVV10 relaxation and vibrations of the free gas, in VASP (3 atoms): 383 s on 16 vCPUs (AMD EPYC)."]}